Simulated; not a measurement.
{"formula": "YFeNi4", "space_group": "P-6m2", "property": "plasma frequency and Fermi velocity", "method": {"name": "r²SCAN", "program": "The DFT code and BoltzTraP2 26.3.1", "known_error": "In our tests on 28 metals, its plasma frequencies missed the measured ones by 13% in the median and were mostly too high, most of all in the magnets Fe and FeSn, at 1.7 and 2.6 times the measured."}, "notes": ["BoltzTraP2 interpolated the bands from 189 irreducible k-points. The sums over the Fermi surface are at 300 K, without spin–orbit coupling. The plasma frequency is Drude's, unscreened. All electrons are taken to have one mean free path λ, which isn't calculated. Correlations that make electrons heavier are left out.", "These are the figures of the magnetic order that is given, and can change much with that order.", "The remaining notes are on the crystal's structure and ground state.", "r²SCAN puts the magnetic metals Cr, Fe and Co too low in energy beside many of their compounds, so one that has been made can seem unstable, most of all where that element is among its competing phases.", "r²SCAN can give a metal moments that are too large, or that the real one lacks, and can choose the wrong order."], "structure": {"cell": {"a": 4.942, "c": 3.874}, "sites": [["Y", "1a", 0, 0, 0], ["Fe", "1c", "1/3", "2/3", 0], ["Ni", "1e", "2/3", "1/3", 0], ["Ni", "3k", 0.5015, 0.4985, 0.5]], "relaxed_in": "r²SCAN", "starting_structure": "a calculated one from the Materials Project"}, "values": {"plasma_frequency_eV": 3.79, "rms_fermi_velocity_1e5_m_per_s": 3.2, "resistivity_times_mean_free_path_1e-16_ohm_m2": 13.6, "lowest_plasma_frequency_eV": 3.66, "highest_plasma_frequency_eV": 4.03, "resistivity_times_mean_free_path_along_best_axis_1e-16_ohm_m2": 11.1, "resistivity_times_mean_free_path_along_worst_axis_1e-16_ohm_m2": 15.3, "spin_polarisation_of_current_percent": 43}, "ground_state": {"method": "r²SCAN", "program": "dft", "energy_above_hull_meV_per_atom": 56, "magnetic_order": "ferromagnetic"}, "notes_on_the_results": {"notes": ["The plasma frequency is 3.66 eV in the ab plane and 4.03 along c, with a root mean square of 3.79.", "The resistivity times λ is 15.3 × 10⁻¹⁶ Ω m² in the ab plane and 11.1 along c, with a harmonic mean of 13.6.", "The mean plasma frequency is 3.20 eV for the majority spin and 2.03 eV for the minority spin, which add in squares. In these sums the two spins have 0.17 and 0.56 states per eV and atom, with root-mean-square velocities of 5.63 and 1.95 × 10⁵ m/s. With one relaxation time, the current's spin polarisation is 43%, in favour of the majority spin.", "The remaining notes are on the crystal's structure and ground state.", "The crystal lies 56 meV per atom above another structure of this formula, one built by analogy with a form of YNi₄Si, in space group Cmmm."]}, "run_times": {"this_property": ["r²SCAN single point with band energies (6 atoms, 1,300 k-points, bands at 98 k-points, spin-polarised): 78 s on 4 vCPUs (Intel Xeon).", "r²SCAN single point with band energies, 2 runs (6 atoms, 1,300 k-points, spin-polarised): 10 s (bands at 189 k-points) and 12 s (bands at 320 k-points) on 16 vCPUs (AMD EPYC).", "BoltzTraP2, band interpolation and Boltzmann transport, 2 runs (6 atoms, 10 bands): 11 s (189 irreducible k-points) and 14 s (98 irreducible k-points) on 4 vCPUs (AMD EPYC).", "Together these used 13 vCPU-minutes."]}}